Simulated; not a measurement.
{"formula": "ScCoRuSi", "space_group": "F-43m", "property": "relaxed structure and formation energy", "method": {"name": "r²SCAN", "program": "dft", "known_error": "On alloys and other crystals with few anions or none in our tests, it missed measured formation enthalpies by 0.05 eV per atom and volumes by 1.5% on average. Its competing phases and elements may have used any of our builds. Put on one zero, their energies agreed within 0.13 meV per atom in nine of ten, but about one magnetic run in fifty ended in another state."}, "notes": ["A learned potential took the relaxation's first steps, and DFT finished it. No distortion of lower symmetry was looked for, except any that an order of spins or orbitals brings, so the crystal may be unstable against one.", "The hull is built from a list of measured and predicted phases of these elements, in the same method. Most of those were relaxed by a learned potential and then loosely by DFT, which in a few left the potential's cell as it was.", "In our tests the cohesive energies of 22 transition metals missed by 0.4 eV per atom on average, and a compound carries its elements' errors in proportion.", "Our list of phases has no other structure of this formula, so none was compared.", "r²SCAN puts the magnetic metals Cr, Fe and Co too low in energy beside many of their compounds, so one that has been made can seem unstable, most of all where that element is among its competing phases. In our tests, the formation energies of CoSb, Co₂P, Zr₂Co, HfCo₂, FeGe, FeSi and Cr₃Si lay about 0.1 to 0.2 eV per atom above measured ones, but those of Pt's alloys with Cr or Fe (CrPt₃, FePt, FePt₃ and Fe₃Pt) lay about as far below."], "caution": "Some of these results are doubtful; see the notes after them.", "structure": {"cell": {"a": 5.945}, "sites": [["Sc", "4a", 0, 0, 0], ["Co", "4c", 0.25, 0.25, 0.25], ["Ru", "4d", 0.75, 0.75, 0.75], ["Si", "4b", 0.5, 0.5, 0.5]], "relaxed_in": "r²SCAN", "before_relaxation": {"source": "a calculated one from the Open Quantum Materials Database", "space_group": "F-43m", "cell": {"a": 5.981}, "sites": [["Sc", "4a", 0, 0, 0], ["Co", "4c", 0.25, 0.25, 0.25], ["Ru", "4d", 0.75, 0.75, 0.75], ["Si", "4b", 0.5, 0.5, 0.5]]}}, "values": {"formation_energy_eV_per_atom": -0.627, "energy_above_hull_meV_per_atom": 99, "cohesive_energy_eV_per_atom": 5.56, "band_gap_eV": 0.0, "states_at_fermi_level_per_eV_per_atom": 0.06, "unenhanced_sommerfeld_coefficient_mJ_per_K2_per_mol_of_atoms": 0.14, "density_g_per_cm3": 7.37, "volume_Å3_per_atom": 13.13, "magnetic_order": "none", "dimensions_of_bonding": 3, "is_polar": false, "nearest_neighbours_Å": {"Co–Si": 2.57, "Sc–Co": 2.57, "Sc–Ru": 2.57}, "neighbours": {"Sc": "4 Co at 2.57 Å, 4 Ru at 2.57 Å and 6 Si at 2.97 Å", "Co": "4 Sc at 2.57 Å, 4 Si at 2.57 Å and 6 Ru at 2.97 Å", "Ru": "4 Sc at 2.57 Å, 4 Si at 2.57 Å and 6 Co at 2.97 Å", "Si": "4 Co at 2.57 Å, 4 Ru at 2.57 Å and 6 Sc at 2.97 Å"}, "lowest_mixture_of_other_formulas": [{"formula": "ScRuSi", "space_group": "P-62m", "share_of_atoms": 0.75, "formation_energy_eV_per_atom": -0.969, "structure_is_from": "the Materials Project"}, {"formula": "Co", "share_of_atoms": 0.25}], "energy_above_that_mixture_meV_per_atom": 99}, "notes_on_the_results": {"notes": ["The states at the Fermi level are averaged over about 0.1 eV. Its bands overlap so little that this average may be what gives it most of them, so they and the Sommerfeld coefficient are only rough.", "The formation energy is relative to hcp Sc (ferromagnetic in r²SCAN, unlike the real metal; the moments lower that metal by about 40 meV per Sc atom), ferromagnetic fcc Co (lower in r²SCAN than its usual form), hcp Ru and diamond Si.", "No lower state came from starting with parallel spins. The first, coarse run had moments, which died in the relaxation.", "It has no gap, as the valence and conduction bands overlap, by at least 0.20 eV.", "Its bands, in r²SCAN, touch or overlap only slightly, and that functional can close a real gap."]}, "run_times": {"relaxation_and_ground_state": ["The learned potential PET-OMat, first guess at the structure, which DFT may not use (4 atoms): 8 s on 4 vCPUs (AMD EPYC).", "r²SCAN single point, 4 runs (4 atoms): from 5 s (9×9×9 k-mesh, light settings) to 7 s (9×9×9 k-mesh, spin-polarised, light settings) on 4 vCPUs (AMD EPYC), summing to 24 s.", "r²SCAN relaxation, 3 runs (4 atoms): from 13 s (9×9×9 k-mesh, spin-polarised, 5 steps) to 17 s (16×16×16 k-mesh, 4 steps) on 4 vCPUs (AMD EPYC), summing to 47 s.", "r²SCAN single point with band energies, 3 runs (4 atoms, 1,024 k-points): from 5 s (bands at 8 k-points) to 15 s (bands at 414 k-points) on 4 vCPUs (AMD EPYC), summing to 28 s.", "Together these used 7.1 vCPU-minutes."]}}